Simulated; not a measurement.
{"formula": "Ta14AuS2", "space_group": "R-3", "property": "vacancy", "of": {"defect": "S vacancy", "charge": 0}, "method": {"name": "r²SCAN supercell, relaxed in a fixed cell", "program": "dft", "known_error": "In 25 pure metals the vacancy's energy was 0.3 eV from the measured one on average and up to 1.1 eV off; no alloy or metallic compound was checked, and of magnetic compounds only two oxides, whose O vacancies were 0.3 and 0.9 eV too high."}, "notes": ["It is in a supercell of 68 atoms that repeats every 10.6 Å.", "In the compound the chemical potential of S is at most its element's, and wherever it is lower, the vacancy costs less by as much.", "The values leave out spin–orbit coupling."], "values": {"formation_energy_with_its_atom_put_in_its_element_eV": 3.3, "the_same_with_no_atom_moved_eV": 3.88, "element_as": "orthorhombic S₈ (space group Fddd)", "change_of_net_moment_muB": 0.0}, "structure": {"cell": {"a": 7.437, "c": 18.39}, "sites": [["Ta", "6c", 0, 0, 0.4198], ["Ta", "18f", 0.0057, 0.2598, 0.7046], ["Ta", "18f", 0.0337, 0.7639, 0.1249], ["Au", "3a", 0, 0, 0], ["S", "6c", 0, 0, 0.2111]], "relaxed_in": "r²SCAN", "starting_structure": "a calculated one from the Materials Cloud three-dimensional crystals database, as copied in the data set Massive Atomic Diversity"}, "ground_state": {"method": "r²SCAN", "program": "dft", "energy_above_hull_meV_per_atom": 3, "magnetic_order": "none"}, "notes_on_the_results": {"notes": ["Relaxing moves the nearest atoms: 6 Ta by 0.15 Å inwards on average.", "A learned potential (PET-OMat) gave DFT its first guess, and found no other low minimum by pushing the atoms around this vacancy."]}, "run_times": {"this_property": ["The learned potential PET-OMat, relaxations of a supercell with a vacancy (67 atoms, 1 defect position): 22 s on 16 vCPUs (Intel Xeon).", "r²SCAN relaxation in a fixed cell, 2 runs (3×3×3 k-mesh, 5 steps): 58 s (67 atoms) and 2.9 min (68 atoms) on 16 vCPUs (AMD EPYC).", "r²SCAN single point, 5 runs: from 18 s (17 atoms, 8×8×8 k-mesh) to 2.9 min (67 atoms, 128 k-points) on 16 vCPUs (AMD EPYC), summing to 7.0 min.", "r²SCAN single point (17 atoms, 108 k-points): 20 s on 4 vCPUs (AMD EPYC).", "Together these used 3.0 vCPU-hours.", "Its runs, timed or not, include those on the perfect crystal, but not any shared ones behind its element's energy."]}}